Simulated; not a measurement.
{"formula": "BaPd2F8", "space_group": "C2/m", "property": "electric field gradients and quadrupole couplings", "method": {"name": "r²SCAN", "program": "dft", "known_error": "In our tests on 74 crystals, none a known magnet or with a U, 83 quadrupole couplings lay typically 10% from the measured ones, but small ones can be far off, and in four salts with nearly degenerate d orbitals Fe's Mössbauer splittings were mostly 1.6 to 3 times too large."}, "notes": ["The gradients are for atoms at rest. Vzz is the tensor's principal value of largest size. A coupling is the size of eQVzz/h, for the isotope's tabulated quadrupole moment Q (Stone, IAEA, INDC(NDS)-0833, 2021). A site's number counts its element's sites in the structure's order.", "The gradients are those of the magnetic state, whose order, uneven filling of the orbitals or slight distortion can give a site a gradient or an asymmetry that the structure's symmetry forbids. Where it makes a site's atoms differ, the largest is given. An NQR line leaves out the hyperfine field of that order, which would split it.", "The remaining notes are on the crystal's structure and ground state.", "r²SCAN can choose the wrong magnetic order, or give one to a crystal that really has none."], "caution": "Some of these results are doubtful; see the notes after them.", "values": {"sites": {"Ba": {"Vzz_1e21_V_per_m2": 8.41, "asymmetry": 0.93, "Vzz_axis": "at 74° to its shortest bond (to F)", "isotope": "137Ba", "quadrupole_coupling_size_MHz": 48.0, "highest_NQR_line_MHz": 27.3}, "Pd": {"Vzz_1e21_V_per_m2": null}, "F1": {"Vzz_1e21_V_per_m2": 19.3, "asymmetry": 0.24}, "F2": {"Vzz_1e21_V_per_m2": -15.8, "asymmetry": 0.2}, "F3": {"Vzz_1e21_V_per_m2": 20.9, "asymmetry": 0.05}}}, "structure": {"cell": {"a": 9.693, "b": 8.212, "c": 4.459, "beta": 102.21}, "sites": [["Ba", "2a", 0, 0, 0], ["Pd", "4i", 0.381, 0, 0.7084], ["F", "4i", 0.1762, 0, 0.6324], ["F", "4i", 0.4045, 0, 0.2179], ["F", "8j", 0.1159, 0.2664, 0.2796]], "relaxed_in": "r²SCAN", "starting_structure": "a calculated one from the Alexandria database"}, "ground_state": {"method": "r²SCAN", "program": "dft", "energy_above_hull_meV_per_atom": 106, "magnetic_order": "antiferromagnetic"}, "notes_on_the_results": {"notes": ["In 10²¹ V/m², Vzz comes out as +4.36 (asymmetry 0.04) at Pd. That isn't given as a value, since it's what is left of large parts that cancel, on which our codes have disagreed.", "Where the asymmetry is near 1, Vzz's sign and axis say little.", "The remaining notes are on the crystal's structure and ground state.", "Without a U, the gap in r²SCAN of a compound with moments on an open d shell can be several times too narrow."]}, "run_times": {"this_property": ["r²SCAN single point with electric field gradients (22 atoms, 120 k-points, spin-polarised): 41 s on 16 vCPUs (AMD EPYC)."]}}